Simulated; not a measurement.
{"formula": "CaNiSn", "space_group": "Pnma", "property": "electric field gradients and quadrupole couplings", "method": {"name": "r²SCAN", "program": "our DFT code", "known_error": "In our tests on 74 crystals, 83 quadrupole couplings of various elements lay typically 10% from the measured ones, and within 25% four times in five, though small ones can be far off."}, "notes": ["The gradients are for atoms at rest. Vzz is the tensor's principal value of largest size. A coupling is the size of eQVzz/h, for the isotope's tabulated quadrupole moment Q (Stone, IAEA, INDC(NDS)-0833, 2021).", "Spin–orbit coupling is left out, which can move the gradients at and beside Sn. In our tests it moved some heavy elements' by next to nothing, and Bi's in Bi₂Se₃ by over half.", "The gradient at Ni is less sure than the known error says. In our repeats of gradients over 0.3 × 10²¹ V/m² that passed our other checks, our DFT code's and VASP's sizes differed by over a quarter at 17 of 48 sites of Ni and 12 of 44 of Ir, against 4% of all others."], "caution": "Some of these results are doubtful; see the notes after them.", "values": {"sites": {"Ca": {"Vzz_1e21_V_per_m2": 1.1, "asymmetry": 0.52, "Vzz_axis": "at 51° to its shortest bond (to Ni)", "isotope": "43Ca", "quadrupole_coupling_size_MHz": 1.08, "highest_NQR_line_MHz": 0.225}, "Ni": {"Vzz_1e21_V_per_m2": 2.52, "asymmetry": 0.61, "isotope": "61Ni", "quadrupole_coupling_size_MHz": 9.86, "highest_NQR_line_MHz": 5.23}, "Sn": {"Vzz_1e21_V_per_m2": 7.85, "asymmetry": 0.02}}}, "structure": {"cell": {"a": 7.351, "b": 4.52, "c": 7.513}, "sites": [["Ca", "4c", 0.0176, 0.25, 0.1879], ["Ni", "4c", 0.3133, 0.25, 0.9077], ["Sn", "4c", 0.1769, 0.25, 0.5856]], "relaxed_in": "r²SCAN", "starting_structure": "a calculated one from the Open Quantum Materials Database"}, "ground_state": {"method": "r²SCAN", "program": "our DFT code", "energy_above_hull_meV_per_atom": 4, "magnetic_order": "none"}, "notes_on_the_results": {"notes": ["At Ni and Sn, a coarser mesh of k-points may change the gradient by up to a quarter, or by 0.04 × 10²¹ V/m² where it is small."]}, "run_times": {"this_property": ["Our DFT code, r²SCAN single point with electric field gradients (12 atoms, 720 k-points): 25 s on 16 vCPUs (AMD EPYC).", "Our DFT code, r²SCAN single point with electric field gradients (12 atoms, 350 k-points): 39 s on 4 vCPUs (AMD EPYC).", "Together these used 9.3 vCPU-minutes."]}}